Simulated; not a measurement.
{"formula": "La3SbO7", "space_group": "Cmcm", "property": "Seebeck coefficient against doping and temperature", "of": {"carriers": "electrons"}, "method": {"name": "Boltzmann equation at a constant relaxation time, on HSE06's bands with spin–orbit coupling, as our own script fitted them to its levels and r²SCAN's", "program": "The DFT code and BoltzTraP2 26.3.1"}, "notes": ["BoltzTraP2 interpolated the bands from 114 k-points that symmetry leaves distinct, and misses further points near the edges by about 2 meV.", "Each mass is that of one parabolic band with as many electrons and the same conductivity or Seebeck coefficient.", "The values without an axis are for grains of all orientations side by side.", "While one sign of carrier conducts, the coefficient depends on how the relaxation time changes with energy, and not on its length. The second set of values has scattering in proportion to the density of states, which in doped crystals missed measurements by more, nearly always falling short, and sometimes had the wrong sign.", "The highest power factor is sought among the dopings of 10¹⁷ to 10²¹ per cm³ that give the coefficient the carriers' own sign, and leave the Fermi level within 0.5 eV of the gap.", "Doping only moves the Fermi level in the static crystal's bands, which is crude at 10²¹ per cm³. Phonon drag and polarons are left out, and whether the crystal can be so doped or so heated isn't calculated.", "The remaining notes are on the crystal's structure and ground state.", "The gap in r²SCAN is typically 20 to 30% too narrow, by our tests."], "caution": "Some of these results are doubtful; see the notes after them.", "structure": {"cell": {"a": 11.18, "b": 7.619, "c": 7.765}, "sites": [["La", "4a", 0, 0, 0], ["La", "8g", 0.2275, 0.2969, 0.25], ["Sb", "4b", 0, 0.5, 0], ["O", "4c", 0, 0.4241, 0.25], ["O", "8g", 0.1305, 0.0237, 0.25], ["O", "16h", 0.1243, 0.3167, 0.5346]], "relaxed_in": "r²SCAN", "starting_structure": "a calculated one from the Materials Project"}, "values": {"net_doping_per_cm3": [1e+18, 1e+19, 1e+20, 1e+21], "seebeck_coefficient_microvolt_per_K": {"300 K": [-422, -230, -78, null], "600 K": [-514, -318, -140, null], "900 K": [-569, -372, -186, -55]}, "seebeck_coefficient_with_scattering_by_density_of_states_microvolt_per_K": {"300 K": [-371, -184, -48, null], "600 K": [-460, -266, -95, null], "900 K": [-512, -315, -132, -13]}, "seebeck_coefficient_by_axis_microvolt_per_K": {"a": {"300 K": [-422, -230, -79, null], "600 K": [-514, -318, -140, null], "900 K": [-568, -371, -184, -50]}, "b": {"300 K": [-423, -231, -79, null], "600 K": [-514, -318, -141, null], "900 K": [-570, -373, -187, -54]}, "c": {"300 K": [-422, -230, -78, null], "600 K": [-513, -316, -139, null], "900 K": [-569, -372, -187, -62]}}, "conductivity_over_relaxation_time_1e18_per_ohm_m_s": {"300 K": [0.048, 0.48, 4.5, null], "600 K": [0.045, 0.45, 4.3, null], "900 K": [0.043, 0.42, 4.1, 30]}, "conductivity_over_relaxation_time_by_axis_1e18_per_ohm_m_s": {"a": {"300 K": [0.059, 0.59, 5.5, null], "600 K": [0.056, 0.56, 5.3, null], "900 K": [0.052, 0.52, 5.0, 35]}, "b": {"300 K": [0.044, 0.44, 4.1, null], "600 K": [0.042, 0.41, 4.0, null], "900 K": [0.039, 0.39, 3.8, 28]}, "c": {"300 K": [0.041, 0.41, 3.8, null], "600 K": [0.038, 0.38, 3.6, null], "900 K": [0.036, 0.36, 3.4, 27]}}, "fermi_level_above_the_conduction_band_bottom_eV": {"300 K": [-0.06, 0.01, 0.13, null], "600 K": [-0.18, -0.06, 0.11, null], "900 K": [-0.32, -0.14, 0.07, 0.49]}, "conductivity_mass_in_electron_masses": {"300 K": [0.59, 0.59, 0.63, null], "600 K": [0.62, 0.63, 0.66, null], "900 K": [0.66, 0.67, 0.7, 0.94]}, "seebeck_mass_in_electron_masses": {"300 K": [0.58, 0.58, 0.59, null], "600 K": [0.58, 0.59, 0.6, null], "900 K": [0.6, 0.6, 0.61, 0.62]}, "highest_power_factor_over_relaxation_time_1e10_W_per_m_K2_s": {"300 K": 3.1, "600 K": 8.4, "900 K": 15}, "doping_at_that_power_factor_per_cm3": {"300 K": 4e+19, "600 K": 1e+20, "900 K": 2e+20}, "seebeck_coefficient_at_that_power_factor_microvolt_per_K": {"300 K": -137, "600 K": -135, "900 K": -140}, "gap_of_these_bands_eV": 4.61}, "ground_state": {"method": "r²SCAN", "program": "dft", "energy_above_hull_meV_per_atom": 0, "magnetic_order": "none"}, "notes_on_the_results": {"notes": ["The bands are r²SCAN's, corrected by a fit to HSE06's own levels at 38 k-points. Near the edges the fit misses a point that is left out of it by about 4 meV, on average.", "The bands have a gap of 4.61 eV, against a gap of 3.65 eV in r²SCAN with spin–orbit coupling. HSE06 places f bands only roughly, so these results would be unreliable if the narrow f bands of La lay near a band edge, which this calculation doesn't tell.", "Within 0.3 eV of their bottom, the conduction bands have minima at Γ (one valley).", "A null Seebeck coefficient at one doping is where the Fermi level would lie over 0.5 eV beyond the gap, which wasn't calculated.", "The remaining notes are on the crystal's structure and ground state.", "Learned potentials relaxed some other structures of this formula and put them higher, and DFT didn't calculate them, so one may still be lower."], "on_the_method": {"known_error": "In our only tests with gaps over 1 eV in r²SCAN, on three oxides and TiCoSb, whose gaps reach 2.2 eV, it fell short of all 14 measured coefficients, typically by a third."}}, "run_times": {"this_property": ["r²SCAN+SOC single point with band energies, 5 runs (22 atoms, 36 k-points): from 25 s (bands at 8 k-points) to 61 s (bands at 49 k-points) on 16 vCPUs (AMD EPYC), summing to 3.8 min.", "Gaussian-process model of a hybrid's correction to the bands, 3 runs: 1 to 2 s each on 4 vCPUs (AMD EPYC), summing to 5 s.", "HSE06+SOC single point with band energies, 5 runs (22 atoms, 3×3×3 k-mesh, bands at 6 k-points, light settings): 2.2 to 2.8 min each on 32 vCPUs (AMD EPYC), summing to 12 min.", "BoltzTraP2, band interpolation and Boltzmann transport (22 atoms, 17 bands, 114 irreducible k-points): 5 s on 4 vCPUs (AMD EPYC).", "BoltzTraP2, band interpolation and search for valleys (22 atoms, 17 bands, 114 irreducible k-points): 2 s on 4 vCPUs (AMD EPYC).", "Together these used 7.7 vCPU-hours."]}}